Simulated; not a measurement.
{"property": "capture of carriers at a defect's level", "host": "α-Al₂O₃", "formula": "Al2O3", "space_group": "R-3c", "defect": "Y on a site of Al next to an interstitial H", "symbol": "Y_Al–H_i", "level": "(+1/0)", "method": "Every value is calculated by DFT, and not measured, in our plane-wave PAW DFT code. Each is under its method's name: the screened hybrid HSE06; DD-r²SCAN, which is r²SCAN with a share of 1/ε∞ = 0.322 of unscreened exact exchange; the middle-range hybrid HISS; or plain r²SCAN, whose gap is too narrow. The cell has 190 sites, on r²SCAN's lattice, with one mean-value k-point and smooth cutoffs centred on 510 eV (HSE06 and HISS) and 540 eV (DD-r²SCAN and r²SCAN). Each charge's start came from a search of many sites, shapes and spins in r²SCAN and HSE06, on an earlier build. HSE06 relaxed those starts. To find two states that a downhill path joins, one charge's structure is then given the other charge and relaxed. Each method relaxed both states at those spins, and followed each along the line through the minima, with closed shells kept unpolarised. Lower electronic states were searched for at both minima's structures, and not at the other points. The points take a looser SCF tolerance than the default, which moved a test's energy by under 0.2 meV. Where the carrier leaves its orbital on the defect, the difference of the two curves is extended as a straight line. Levels have Kumagai and Oba's correction (Phys. Rev. B 89, 195205), and count from that method's own band edges. The ions beyond the cell are added, as a second vibration that a point charge displaces, to the relaxation energies, Huang–Rhys factors, light, barriers and cross-sections. Cross-sections follow Alkauskas, Yan and Van de Walle (Phys. Rev. B 90, 075202), on each method's anharmonic curves. All take HSE06's electron–phonon coupling with the bands within 26 meV of the edge, uncorrected for the cell's charge, and a point charge's Sommerfeld factor at HSE06's harmonic mean mass. That analysis is by our own code. There is no spin–orbit coupling, dispersion term, vibrational entropy or narrowing of the gap by vibrations.", "lab_check": {"result": "This kind missed most of the marks that were set before it was compared with measurements. Only its levels passed. The figures are HSE06's, mostly for Si, Ge and GaN, and no gate oxide or silicon nitride was checked.", "levels": "Passed in HSE06 and DD-r²SCAN, and missed in the other two. 55 of 57 were found, and missed by 0.13 eV on average (10% of the gap), and by up to 0.67. DD-r²SCAN's missed by 0.13, HISS's by 0.18 and r²SCAN's by 0.28. Differences within a host missed by 0.14 eV, which is 90% of their mean size, though those over 0.2 eV had the right sign in 93% of pairs. The only three in oxides (Ga₂O₃ and ZnO) were all about 0.4 eV too shallow (34 to 71% of their depth). HSE06's gaps of GaN and AlN are 8% too narrow, and the other hybrids' 5 to 16% too wide. Oxides' gaps may be further off.", "relaxation_energies": "Missed. 20 were too large by 0.17 eV on average (53% of the measured mean), as an offset and not a factor, and the other hybrids' were larger still. In GaN about 0.07 eV of that comes from how the measured ones are defined. Changes within a host were good to 28%, and those over 0.1 eV had the right sign in 96% of pairs. Ten phonon energies were 37% too low, largely as they leave out the ions beyond the cell.", "light": "Missed. All 16 energies were too low, by 0.45 eV on average (17%; DD-r²SCAN's missed by 12% and HISS's by 11%) and by up to 1.3 in ZnO, though changes over 0.2 eV within a host all had the right sign. Ten widths in GaN were within 11% on average, but their order was unreliable.", "cross_sections": "Missed badly. 30 of 44 got a value. The 16 that release under three times their relaxation energy were off by a median factor of 10, and by up to 10⁵. The other 14 were off by a median factor of about 6,000, and by up to 10¹⁰ or more, nearly all too low, as were all 7 at attractive centres.", "barriers": "Missed. The cross-sections' own had a value for only 11, which missed by 0.02 eV on average, or as much as their size. Of the 16 classical barriers on the curves, 8 were under 0.1 eV, and the rest were 0.12 to 2.3 eV. So a high barrier or a small cross-section here doesn't show that the real capture is slow."}, "known_error": "A random sample, of 69 levels of 25 defects, was repeated in HSE06 in a cell about twice as large, at one k-point. In gaps over 2 eV the levels moved by 0.3% of the gap on average, the relaxation energies by 1.5% of their mean and the barriers by 5% of theirs. In narrower gaps those were 1.3%, 7% and 27%, the last mostly in a few cases. Cross-sections typically moved under twofold, but at worst by over 10⁵ (in Ge). By the later, fuller set of those repeats, about one in nine distances between the minima, and one in seven Huang–Rhys factors, moved by 10% or more. Searching 26 crossings in all coordinates changed their barriers by about 20% of their mean, and lowered 5 by over 0.1 eV. In a small cell, VASP's HSE06 repeated 172 sums of the two relaxation energies to 0.3% of their mean in the wider gaps, and to 0.5% in the narrower. In one more it ended in another electronic state, and was 55% higher. A barrier that rests on an extended curve is rough. Searching 61 defects again, with three times the random moves, found a lower state at 7 of their 183 stable charges (4%).", "definitions": "Q is the mass-weighted distance along the straight line from the higher charge's minimum (x = 0) to the lower's (x = 1). A charge's relaxation energy is its energy at the other's structure above its own minimum. Its phonon energy is from the cell's curvature along Q about that minimum, and its Huang–Rhys factor counts the phonons in its relaxation. A barrier on the curves is the least classical energy at which the two states meet, with the carrier at its band's edge. Tunnelling or a crossing off the line can make a real activation energy far lower, and a repulsive centre's field adds to it. Marcus's is (released − λ)²/4λ, for the mean relaxation energy λ, where the two are within twofold. A capture is inverted if it releases more than the final charge's relaxation energy. Light's energies are vertical ones, between the level and that band's edge. They're given where they lie in the gap and both charges keep the carrier on the defect, and don't show that it glows. A width is at half height, for a Gaussian. It takes one vibration along the line for all those in the cell, and so is narrower than they would give wherever soft and stiff ones both take part. A cross-section is for direct capture by many phonons alone, into one final structure, and is the coefficient over √(3kT/m), with the density-of-states mass. It leaves out capture through excited or hydrogen-like states, other vibrations, Auger capture and light, so a real one can be far larger. The carrier is taken to be in its band, though many oxides trap holes by themselves. A host's atom between the sites, with an empty site beside it, has sometimes just swung aside by about 1 Å, with its bonds whole. A small v is a vacancy.", "notes_with_values_in_HSE06_unless_they_name_another_method": ["Some of these results are doubtful; see the notes after them."], "band_gap_eV": {"HSE06": 8.11, "DD-r²SCAN": 10.15, "HISS": 9.45, "r²SCAN": 7.15}, "level_above_valence_band_eV": {"HSE06": 6.11, "DD-r²SCAN": 7.15, "HISS": 6.84, "r²SCAN": 5.14}, "distance_between_the_minima_u½Å": {"HSE06": 2.23, "DD-r²SCAN": 2.22, "HISS": 2.22, "r²SCAN": 2.24}, "longest_move_of_an_atom_Å": {"HSE06": 0.97, "DD-r²SCAN": 0.97, "HISS": 0.97, "r²SCAN": 0.97}, "part_of_each_relaxation_energy_from_ions_beyond_the_cell_eV": 0.39, "states": [{"charge": 1, "net_spin_μB": 0, "structure_in_HSE06": "One H lies between the sites, with 1 O at 0.99 Å. One Y lies 0.33 Å from a 6-fold site of Al, with 7 O at 2.05 to 3.05 Å and 1 H at 2.72 Å. Those two atoms are 2.72 Å apart.", "relaxation_energy_eV": {"HSE06": 4.28, "DD-r²SCAN": 4.64, "HISS": 4.71, "r²SCAN": 3.95}, "phonon_energy_meV": {"HSE06": 159, "DD-r²SCAN": 172, "HISS": 172, "r²SCAN": 153}, "Huang_Rhys_factor": {"HSE06": 28.0, "DD-r²SCAN": 28.0, "HISS": 29.0, "r²SCAN": 27.0}}, {"charge": 0, "net_spin_μB": 1, "structure_in_HSE06": "One H lies between the sites, with 2 Al at 1.91 to 2.00 Å and 6 O at 2.00 to 2.11 Å. One Y lies on a 6-fold site of Al, with 6 O at 2.06 to 2.29 Å. Those two atoms are 2.78 Å apart.", "relaxation_is_a_rough_one_from_an_extended_curve_in": "HSE06, DD-r²SCAN, HISS and r²SCAN", "relaxation_energy_eV": {"HSE06": 4.28, "DD-r²SCAN": 4.52, "HISS": 4.56, "r²SCAN": 4.23}, "phonon_energy_meV": {"HSE06": 72, "DD-r²SCAN": 74, "HISS": 74, "r²SCAN": 72}, "Huang_Rhys_factor": {"HSE06": 58.0, "DD-r²SCAN": 60.0, "HISS": 60.0, "r²SCAN": 57.0}}], "electron_capture": {"reaction": "Y_Al–H_i(+1) + e⁻ → Y_Al–H_i(0)", "centre": "attractive", "energy_released_eV": {"HSE06": 2.0, "DD-r²SCAN": 3.0, "HISS": 2.61, "r²SCAN": 2.01}, "barrier_rests_on_an_extended_curve_in": "HSE06, DD-r²SCAN, HISS and r²SCAN", "Marcus's_barrier_eV": {"HSE06": 0.3, "DD-r²SCAN": 0.14, "HISS": 0.22, "r²SCAN": 0.27}, "absorbed_light_that_frees_the_carrier_eV": {"HSE06": 6.28, "DD-r²SCAN": 7.64, "HISS": 7.32, "r²SCAN": 5.96}, "doubts_on_the_cross_section": "An attractive centre often captures much faster through its hydrogen-like states.", "direct_multiphonon_cross_section_at_300_K_cm²": {"HSE06": 1.4e-18, "DD-r²SCAN": 1.6e-15, "HISS": 6.2e-17, "r²SCAN": 1.7e-18}, "its_range_among_the_hybrids_in_decades": 3.1, "in_HSE06": {"coupling_eV_per_u½Å": 0.066, "coupling_taken_at": "Y_Al–H_i(0)", "Sommerfeld_factor_at_300_K": 10.0, "coefficient_at_300_K_cm³_per_s": 2.7e-11, "cross_section_cm²": {"150 K": 2.2e-18, "450 K": 2.9e-18}, "its_activation_energy_near_300_K_eV": 0.01}}, "hole_capture": {"reaction": "Y_Al–H_i(0) + h⁺ → Y_Al–H_i(+1)", "centre": "neutral", "energy_released_eV": {"HSE06": 6.11, "DD-r²SCAN": 7.15, "HISS": 6.84, "r²SCAN": 5.14}, "barrier_on_the_curves_eV": {"HSE06": "not found, as the level stops moving", "DD-r²SCAN": "not found, as the level stops moving", "HISS": "not found, as the level stops moving", "r²SCAN": "not found, as the level stops moving"}, "Marcus's_barrier_eV": {"HSE06": 0.2, "DD-r²SCAN": 0.36, "HISS": 0.26, "r²SCAN": 0.07}, "emitted_light_eV": {"HSE06": 1.84, "DD-r²SCAN": 2.51, "HISS": 2.12, "r²SCAN": 1.19}, "no_cross_section": "The curves give none."}, "agreement_between_methods": {"the_level_lies": {"in the gap's upper half": "HSE06, DD-r²SCAN, HISS and r²SCAN"}, "the_electron's_capture_is": {"not inverted": "HSE06, DD-r²SCAN, HISS and r²SCAN"}, "the_hole's_capture_is": {"inverted": "HSE06, DD-r²SCAN, HISS and r²SCAN"}, "range_of_λ_among_the_hybrids_as_percent_of_its_mean": 8}, "atoms_in_HSE06": {"orbital_that_takes_the_carrier": "By Löwdin's projections at x = 0.44 and one k-point, which can make like atoms differ, it has 48% on H1 (mostly s), 19% on O1 (mostly p) and 8% on O2 (mostly p), and 1% on the half of the atoms that is furthest from the defect.", "bonds_and_near_distances_that_change_most_Å_from_+1_to_0": ["O1–H1 0.991 → 2.007", "O1–Al6 2.264 → 1.971", "Al1–O1 2.200 → 2.009", "O2–Al5 2.083 → 1.944", "Al2–O11 1.864 → 1.984", "O10–Y1 3.065 → 3.151"], "columns": "atom | place at x = 0, in Å from the defect's middle | move to x = 1, in Å | moments at x = 0 and 1, in μB | Bader charges likewise", "nearest_atoms": ["H1 | -0.85 -1.05 0.18 | -0.64 0.68 0.25 | 0.00 0.41 | 0.62 -0.08", "Y1 | 0.85 1.05 -0.18 | -0.01 -0.03 0.05 | 0.00 0.01 | 2.21 2.21", "O1 | -0.77 -1.65 -0.61 | 0.18 -0.11 -0.10 | 0.00 0.07 | -1.55 -1.71", "O2 | 0.07 -0.38 1.47 | 0.10 0.04 0.12 | 0.00 0.07 | -1.66 -1.66", "O3 | 1.94 2.70 -0.72 | -0.02 -0.03 -0.01 | 0.00 0.00 | -1.65 -1.65", "Al1 | 0.97 -1.85 0.72 | -0.10 0.04 -0.06 | 0.00 0.01 | 2.58 2.58", "O4 | -1.14 1.12 -0.73 | 0.03 0.06 -0.03 | 0.00 0.06 | -1.65 -1.65", "O5 | 1.70 -0.76 -0.72 | 0.03 0.01 0.00 | 0.00 0.00 | -1.66 -1.65", "O6 | -2.29 -1.84 1.48 | -0.01 -0.03 0.02 | 0.00 0.07 | -1.72 -1.71", "Al2 | -1.70 -0.31 -1.67 | 0.09 -0.07 0.10 | 0.00 0.05 | 2.59 2.59", "Al3 | -1.62 -3.17 0.20 | 0.07 0.07 -0.05 | 0.00 0.01 | 2.59 2.59", "O7 | 2.35 1.06 1.53 | 0.02 0.02 0.02 | 0.00 0.00 | -1.67 -1.67", "O8 | 0.04 2.31 1.54 | -0.01 0.02 0.01 | 0.00 0.00 | -1.67 -1.67", "Al4 | -1.56 -0.36 2.37 | 0.03 0.00 -0.04 | 0.00 0.07 | 2.59 2.58", "O9 | -2.49 1.01 1.49 | -0.01 0.05 0.02 | 0.00 0.06 | -1.72 -1.71", "Al5 | 0.85 1.04 2.78 | 0.00 -0.01 0.01 | 0.00 0.00 | 2.59 2.59", "Al6 | 0.94 -1.76 -2.08 | -0.07 -0.02 0.06 | 0.00 0.00 | 2.59 2.59", "O10 | 0.12 2.48 -2.79 | 0.00 0.02 -0.03 | 0.00 0.00 | -1.72 -1.72", "O11 | -2.30 0.93 -2.93 | 0.00 -0.02 0.02 | 0.00 0.00 | -1.73 -1.72"]}, "curves_in_HSE06": {"columns": "x | Q in u½Å | the cell's energy in eV above its own minimum, of Y_Al–H_i(+1) | of Y_Al–H_i(0). Brackets mark a point that the curve leaves out, as one charge's electrons are changing their state there or before it, and a dash one that wasn't obtained.", "points": ["-0.37 | -0.83 | 2.521 | (4.630)", "-0.27 | -0.61 | 1.388 | (3.500)", "-0.18 | -0.41 | 0.614 | (2.725)", "-0.10 | -0.23 | 0.190 | (2.298)", "0.00 | 0.00 | 0.000 | (2.094)", "0.11 | 0.25 | 0.171 | (2.193)", "0.22 | 0.50 | 0.590 | (2.128)", "0.33 | 0.74 | 1.133 | 1.632", "0.44 | 0.99 | 1.712 | 1.104", "0.56 | 1.24 | 2.271 | 0.677", "0.67 | 1.49 | 2.777 | 0.364", "0.78 | 1.73 | 3.216 | 0.156", "0.89 | 1.98 | 3.583 | 0.038", "1.00 | 2.23 | 3.882 | 0.000", "1.21 | 2.70 | 4.304 | 0.133", "1.45 | 3.24 | 4.640 | 0.609", "1.68 | 3.75 | 4.924 | 1.431", "1.90 | 4.23 | 5.273 | 2.622"]}, "host_crystal": {"primitive_cell_Å": ["-4.7596 0.0000 0.0000", "2.3798 -4.1219 0.0000", "-2.3798 1.3740 4.3321"], "supercell_matrix": [[-2, -3, -1], [0, 2, -1], [3, 0, -1]], "nearest_image_Å": 12.7, "means_over_directions_in_r²SCAN": {"optical_permittivity": 3.1, "static_permittivity": 10.1, "mean_longitudinal_optical_phonon_meV": 108}, "masses_of_one_band_and_valley_in_HSE06": {"electron": {"density_of_states": 0.38, "harmonic_mean": 0.38}, "hole": {"density_of_states": 2.1, "harmonic_mean": 0.9}}}, "notes_on_the_results": {"notes_with_values_in_HSE06_unless_they_name_another_method": ["This Y_Al–H_i(+1) lies 0.24 eV above the lowest that was found at that charge, and so is metastable. The level between the two charges' lowest states is at 6.35 eV from the valence band's edge.", "Y_Al–H_i(0) is never the lowest charge (a negative U), by at least 1.10 eV: +1 and -1 are equal at 5.25 eV from the valence band's edge.", "In HSE06, DD-r²SCAN, HISS and r²SCAN the level stops moving along the line before it reaches the valence band. An excited state, which an extended curve may follow, or other motions could still take it there, so this doesn't show that holes are captured slowly.", "In HSE06, DD-r²SCAN, HISS and r²SCAN an atom moves by over 0.6 Å, so one straight vibration describes the change only roughly."]}, "run_times": ["HSE06 relaxation and search for lower electronic states in our DFT code, 4 runs (191 atoms): 18 to 40 s each on one H100.", "HSE06 in our DFT code: both charges' relaxations, the points of both curves, and the searches for lower electronic states (191 atoms): 171 s on one H100.", "HSE06 relaxation of the perfect supercell, and band edges in the primitive cell, in our DFT code (190 atoms): 22 s on one H200.", "HSE06 electron–phonon couplings with the band edges in our DFT code (191 atoms): 80 s on one H100.", "DD-r²SCAN in our DFT code: both charges' relaxations, the points of both curves, and the searches for lower electronic states (191 atoms): 241 s on one H100.", "DD-r²SCAN relaxation of the perfect supercell, and band edges in the primitive cell, in our DFT code (190 atoms): 14 s on one H200.", "HISS in our DFT code: both charges' relaxations, the points of both curves, and the searches for lower electronic states (191 atoms): 286 s on one H100.", "HISS relaxation of the perfect supercell, and band edges in the primitive cell, in our DFT code (190 atoms): 28 s on one H200.", "r²SCAN in our DFT code: both charges' relaxations, the points of both curves, and the searches for lower electronic states (191 atoms): 859 s on 32 vCPUs (Intel Xeon 6975P-C).", "r²SCAN relaxation of the perfect supercell, and band edges in the primitive cell, in our DFT code (190 atoms): 12 s on 32 vCPUs (AMD EPYC)."]}